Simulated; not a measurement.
{"formula": "Sr4ZnTi3O12", "space_group": "Im-3m", "property": "orbital make-up of the electronic states", "method": {"name": "r²SCAN, with Löwdin's projections of the states", "program": "our DFT code", "known_error": "In our tests on 61 crystals, our DFT code and VASP agreed within 0.05 eV on a centre and 1 point on a share nine times in ten, but another choice of orbitals often changes a share by 10 to 60% of itself, and typically moves a centre by 0.1 eV, or by 0.3 for an early metal's d and 0.7 for a metal's p."}, "notes": ["Our DFT code projects the states on free atoms' orbitals, made orthogonal by Löwdin's method, and our own script averages over energy, so counts and shares are approximate.", "A shell's centre is the mean energy of the middle 80% of its filled states, over all its element's atoms, and its marks are the means around their 10% and 90% points. Its count includes its share of the bonds, so a formally empty shell has one too.", "What a shell has below the lowest energy that is counted, as in the 2s bands of N, O and F, is left out, so its count can be short.", "In our tests against measurement (in arXiv:1505.05245 and arXiv:2007.11150), r²SCAN put the d states of Zn and Cd 1.6 to 3.2 eV too high.", "Energies are from the Fermi level, and states are counted down to −12 eV, or −17 for Zn 3d. A shell may have gaps between its marks, so its centre is a mean and needn't be a level. Weight in a distant band can pull a mark far out, and the centre too.", "Densities of states are of both spins, and are converged to about 5%, except beside narrow peaks and in dips. Those at the Fermi level are averaged over about 0.1 eV, so beside a steep edge they take in its tail.", "The rest of the states lies in shells that aren't named, such as most elements' outer s, or in no orbital, as between the atoms. Most metals' empty p shells aren't projected on, so their neighbours' counts and shares take in part of that weight.", "The empty d shell of Sr is projected on for the shares, and not for the counts.", "The d shell of Sr is wide enough to take in part of the neighbours' states, so its weight at the Fermi level can be too high.", "The remaining notes are on the crystal's structure and ground state.", "r²SCAN can give a metal moments that are too large, or that the real one lacks, and can choose the wrong order."], "caution": "The crystal's structure or ground state is in some doubt; see the notes after the results.", "structure": {"cell": {"a": 7.841}, "sites": [["Sr", "8c", 0.25, 0.25, 0.25], ["Zn", "2a", 0, 0, 0], ["Ti", "6b", 0, 0.5, 0.5], ["O", "12d", 0.25, 0, 0.5], ["O", "12e", 0.2567, 0, 0]], "relaxed_in": "r²SCAN", "starting_structure": "a calculated one from the Alexandria database"}, "values": {"filled_shells": {"Zn 3d": {"electrons_per_atom": 9.8, "centre_eV": -5.05, "lower_mark_eV": -5.7, "upper_mark_eV": -2.4}, "Ti 3d": {"electrons_per_atom": 2.0, "centre_eV": -3.21, "lower_mark_eV": -4.3, "upper_mark_eV": -1.4}, "O 2p": {"electrons_per_atom": 5.0, "centre_eV": -2.12, "lower_mark_eV": -4.2, "upper_mark_eV": -0.5}}, "states_at_the_fermi_level_per_eV_per_atom": 0.33, "mean_states_per_eV_per_atom_in_ranges_from_the_fermi_level": {"−1.5 to 0 eV": 0.89, "−0.3 to 0 eV": 0.55, "0 to 0.3 eV": 0.24, "0 to 1.5 eV": 0.067}, "shares_at_the_fermi_level_percent": {"O 2p": 92, "Zn 3d": 4, "Sr 4d": 1, "Ti 3d": 1, "the rest": 2}, "states_at_the_fermi_level_per_eV_per_atom_of_its_element": {"Sr 4d": 0.021, "Zn 3d": 0.26, "Ti 3d": 0.023, "O 2p": 0.51}}, "ground_state": {"method": "r²SCAN", "program": "our DFT code", "energy_above_hull_meV_per_atom": 78, "magnetic_order": "ferromagnetic"}, "notes_on_the_results": {"notes": ["Within 1.5 eV of the Fermi level the density of states, per eV and atom and averaged over about 0.1 eV, is highest (1.10) at −0.95 eV. It stays above half of that from −1.88 to −0.12 eV, which reaches beyond those 1.5 eV. Within 1.5 eV of the Fermi level it is lowest (0.000) at the upper end of that range.", "The remaining notes are on the crystal's structure and ground state.", "Its largest moments lie on anions, and r²SCAN could have missed a gap that needs a distortion, or an order of the orbitals or charges.", "The ground state's Fermi level lies about 0.6 eV below a gap of about 2.5 eV, with 2 holes between them for every 20 atoms. The crystal's carriers and moments are those of holes in its anions' p bands. A functional without exact exchange spreads such holes too far, and so can a hybrid on the same symmetric structure. A real crystal would probably trap them, on single anions or in bonds between two, and not be a magnetic metal."]}, "run_times": {"this_property": ["Our DFT code, r²SCAN single point with density of states, 2 runs (20 atoms, 7×7×7 k-mesh, 12×12×12 k-mesh for the density of states, spin-polarised): 29 to 45 s each on 16 vCPUs.", "Of these, the runs added for the analysis of the shells (methods run: r²SCAN) used 12 vCPU-minutes.", "Of these, the runs added for the analysis of the Fermi level (methods run: r²SCAN) used 7.7 vCPU-minutes.", "A calculation may also rest on runs that weren't added for it."]}}